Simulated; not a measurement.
{"formula": "C7H11Cl4N2Sb", "space_group": "C2/c", "property": "refractive index and optical absorption", "method": {"name": "r²SCAN+rVV10 by independent particles, moved to HSE06's gap, without excitons, local fields, phonons or spin–orbit coupling", "program": "dft", "known_error": "In our tests on 54 crystals with direct gaps over 1.2 eV, it missed the refractive index measured below the gap by 3% on average, while Abbe numbers were about a quarter too high, and absorption near the edge was often only half the measured."}, "notes": ["Local fields would lower the index and the absorption most for light polarised perpendicular to its chains. If p, d or f levels of Sb form a band edge, spin–orbit coupling mixes them, which can brighten a weak or forbidden transition, though not one that parity forbids, and can shrink the spread between polarisations.", "The onsets rest on HSE06's gap, which is too narrow in such halides, and leave out excitons, which lower a real edge and so take back part of that error. In our tests on five, that gap lay from 1.5 eV under the measured edge of absorption to 0.3 above it.", "Coordinates of k are in the reciprocal axes of the conventional cell.", "The remaining notes are on the crystal's structure and ground state.", "The gap in r²SCAN+rVV10 is typically 20 to 30% too narrow, by our tests."], "caution": "Some of these results are doubtful; see the notes after them.", "structure": {"cell": {"a": 13.503, "b": 14.91, "c": 7.279, "beta": 123.43}, "sites": [["N", "4e", 0, 0.1267, 0.25], ["N", "4e", 0, 0.8514, 0.25], ["H", "4e", 0, 0.1951, 0.25], ["H", "8f", 0.0887, 0.2691, 0.7993], ["H", "8f", 0.1246, 0.1855, 0.6732], ["H", "8f", 0.1702, 0.1231, 0.3162], ["H", "8f", 0.1788, 0.0414, 0.8185], ["H", "8f", 0.1823, 0.1786, 0.9582], ["Sb", "4e", 0, 0.4315, 0.25], ["C", "4e", 0, 0.9412, 0.25], ["C", "8f", 0.0967, 0.0824, 0.2873], ["C", "8f", 0.0996, 0.009, 0.7884], ["C", "8f", 0.1048, 0.198, 0.7978], ["Cl", "8f", 0.1275, 0.3156, 0.2415], ["Cl", "8f", 0.1407, 0.4317, 0.6867]], "relaxed_in": "r²SCAN+rVV10", "starting_structure": "a measured one from the Crystallography Open Database"}, "values": {"refractive_index_at_long_wavelengths": 1.88, "electronic_permittivity": 3.54, "refractive_index_at_589_nm": 1.94, "refractive_index_at_589_nm_by_polarisation": {"at 18° from c": 1.85, "at 15° from a": 1.93, "along b": 2.05}, "birefringence_at_long_wavelengths": 0.175, "birefringence_at_589_nm": 0.206, "abbe_number": 19, "onset_of_direct_absorption_at_1_per_μm_eV": 4.27, "onset_above_band_gap_eV": 0.15, "onset_of_direct_absorption_at_10_per_μm_eV": 4.32, "direct_absorption_at_589_nm_per_μm": 0, "efficiency_of_an_ideal_solar_cell_0.5_μm_thick_by_direct_absorption_percent": 0.0}, "ground_state": {"method": "r²SCAN+rVV10", "program": "dft", "energy_above_hull_meV_per_atom": 148, "magnetic_order": "none"}, "notes_on_the_results": {"notes": ["Every transition is moved up by 0.76 eV, which makes the least direct gap 4.13 eV, as in HSE06. That is also its band gap, to within 0.02 eV.", "The transition across r²SCAN+rVV10's least direct gap, at the zone-boundary point k = (0.5, 0.5, 0), is forbidden or nearly so: its Kane energy 2|p|²/m is under 0.01 eV. The first transition at that point whose mean Kane energy is 1 eV or more lies 0.20 eV higher.", "Some polarisation reaches 1 per μm at 4.25 eV, and at 4.55 eV all of them do, a spread of 0.29 eV. The first polarisation lies at 46° from a and the last at 13° from c, 89° apart.", "Up to 11 eV, the mean ε₂, smoothed by 0.1 eV, has 5 peaks, of which the lowest in energy and the most prominent are 4.6 at 4.6 eV, 3.6 at 5.2 eV, 2.8 at 5.8 eV and 4.7 at 6.6 eV.", "Spin–orbit coupling, which is left out, narrows the least direct gap by 0.08 eV, and may move the onsets by as much.", "The remaining notes are on the crystal's structure and ground state.", "Its volume ends 6% smaller than in the measured structure from which it began. The calculation leaves out thermal and zero-point expansion."]}, "run_times": {"this_property": ["HSE06 single point with band energies (50 atoms, 12 k-points, bands at 5 k-points): 44 s on 16 vCPUs (Intel Xeon).", "r²SCAN+rVV10 single point with independent-particle optics (50 atoms, 36 k-points, 229 bands, k·p interpolation between the k-points): 46 s on 16 vCPUs (Intel Xeon).", "r²SCAN+rVV10 single point with independent-particle optics (50 atoms, 36 k-points, 1 k-point for the optics, 75 empty bands): 44 s on 16 vCPUs (Intel Xeon).", "Together these used 36 vCPU-minutes."]}}